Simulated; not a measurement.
{"material": "amorphous Sb₁₂Ge₁₁As₆Te₇₁", "family": "selector and phase-change alloys", "design": {"base": "Te", "second": "Sb", "second_percent": 12, "third": "As", "third_percent": 6, "fourth": "Ge", "fourth_percent": 11}, "nominal_atomic_percent": {"As": 6.0, "Ge": 11.0, "Sb": 12.0, "Te": 71.0}, "method": "One cell of this glass, which learned potentials quenched from the melt and DFT then relaxed. One cell's values scatter about the glass's. The melts were cooled under a load, which was chosen to bring six trial glasses near their measured densities. So fast a quench leaves more disorder than a real glass has, and the composition may really crystallise or unmix. VASP then calculated the cells in r²SCAN+rVV10 at one k-point, without spin. A learned potential proposes how the ions follow a strain or a field, and directions in which it slides are pinned. That can leave one cell's modulus a fifth too high. The moduli are Voigt's averages, an upper bound. Neighbours are counted within 0.4 Å of the sum of their covalent radii but not across four-membered rings, and their means are over the atoms. The mean bond length averages each kind of bond's median. The formation energy is from the elements' crystals and molecules, with no correction. The electrons' responses are plain r²SCAN's. The spectrum is of independent electrons on a finer mesh, with the empty bands raised by HSE06's shift. Tauc's line is fitted where α is 100,000 to 400,000 per cm. The index is at 1550 nm, from that spectrum alone. The index leaves out the defects' absorption, below the Tauc gap or under 0.25 eV in r²SCAN. A nearly gapless cell's index can be a fifth from the others'.", "check_against_measurements": {"summary": "Against measurements on chalcogenide films and glasses, this method's mean error, and its root-mean-square error in a change, were: density 3% low and 4% (32 cases, and 1 with no value); Young's modulus 14% low and 20% (32 cases); index 7% high and 11% (18 cases); dielectric constant κ 4% high and 24% (8 cases, and 2 with no value); Tauc gap 22% low and 29% (27 cases). Over amorphous materials of all sorts, they were 1% high and 2% for 50 bond lengths, and 1% high and 13% for 53 coordination numbers. Between like materials the Tauc gap did no better than predicting no change. There were too few cases to judge dielectric constant κ. No formation energy or thermal conductivity was compared.", "properties": {"density": {"bar": "met", "least_change_taken_as_resolved": "10%"}, "Young's modulus": {"bar": "missed, with an error in a change of 20%, against a bar of 13% and 44% for predicting no change", "least_change_taken_as_resolved": "22%"}, "refractive index": {"bar": "missed, with an error in a change of 11%, against a bar of 3.5% and 22% for predicting no change", "least_change_taken_as_resolved": "13%"}, "mean bond length": {"bar": "missed, with an error in a change of 2.7% among films, against a bar of 2% and 22% for predicting no change", "least_change_taken_as_resolved": "4%"}, "mean coordination number": {"bar": "missed, with an error in a change of 13% (15% among films), against a bar of 10% and 69% for predicting no change", "least_change_taken_as_resolved": "17%"}}, "failed": {"Tauc gap, between like materials": "an error in a change of 29%, against a bar of 9% and 24% for predicting no change"}}, "atoms_in_the_cell": {"As": 6, "Ge": 11, "Sb": 12, "Te": 71}, "density_g_per_cm3": 5.764, "youngs_modulus_gpa": 22.654, "mean_coordination": 2.62, "mean_bond_length_angstrom": 2.812, "formation_energy_ev_per_atom": 0.057, "bulk_modulus_gpa": 18.505, "shear_modulus_gpa": 8.74, "failures": [], "structure_from_the_learned_potential": {"cubic_cell_side_angstrom": 14.871, "positions_angstrom": {"As": [[1.378, 13.587, 10.06], [7.059, 4.682, 10.863], [1.748, 0.435, 8.33], [5.787, 5.045, 0.004], [14.481, 1.266, 12.069], [12.64, 9.821, 11.33]], "Ge": [[6.49, 2.879, 3.904], [7.105, 8.899, 1.137], [8.578, 9.599, 11.708], [11.401, 9.648, 14.648], [4.986, 13.847, 9.542], [9.266, 0.63, 1.719], [7.723, 3.521, 14.673], [10.089, 2.445, 10.014], [2.342, 3.723, 2.179], [5.446, 11.198, 3.126], [5.983, 2.296, 7.717]], "Sb": [[13.397, 0.944, 3.444], [10.273, 10.884, 3.733], [11.756, 3.701, 6.37], [0.411, 7.51, 12.683], [12.851, 12.858, 5.734], [2.602, 10.307, 0.552], [8.11, 5.407, 6.698], [10.472, 9.143, 8.058], [1.093, 14.76, 0.676], [1.999, 10.549, 4.185], [4.477, 8.581, 12.107], [3.714, 5.353, 5.796]], "Te": [[6.385, 5.789, 4.36], [6.185, 7.872, 8.557], [1.019, 12.164, 13.546], [10.698, 4.699, 9.014], [11.108, 8.43, 2.081], [7.518, 2.056, 10.353], [4.723, 8.745, 2.352], [13.959, 12.465, 9.392], [5.576, 14.531, 0.719], [6.169, 10.281, 10.165], [13.961, 10.136, 14.842], [10.593, 6.203, 5.475], [1.746, 1.367, 3.135], [0.966, 4.008, 14.847], [8.76, 13.995, 9.643], [5.333, 4.799, 8.728], [11.907, 4.647, 1.287], [13.222, 3.911, 3.607], [11.972, 14.366, 11.807], [13.844, 5.61, 6.885], [1.982, 6.836, 9.102], [1.904, 9.27, 10.89], [2.061, 5.922, 3.544], [13.112, 12.794, 2.928], [6.56, 13.168, 11.494], [0.761, 8.259, 5.394], [7.213, 7.893, 13.612], [13.383, 3.718, 12.019], [4.798, 11.251, 5.691], [2.675, 7.452, 14.387], [12.161, 9.982, 5.661], [10.733, 11.159, 10.03], [7.036, 14.775, 3.109], [3.771, 1.272, 9.875], [0.902, 12.382, 6.044], [11.182, 8.003, 12.635], [14.517, 9.341, 2.898], [4.829, 10.896, 13.744], [4.239, 14.048, 5.681], [9.344, 4.726, 13.055], [7.228, 1.1, 13.736], [6.543, 14.2, 7.438], [14.865, 10.226, 7.825], [13.521, 1.272, 0.241], [10.571, 0.844, 4.119], [3.234, 11.967, 9.132], [2.288, 1.334, 13.406], [13.211, 8.09, 9.457], [1.102, 5.047, 11.407], [1.417, 4.387, 7.451], [3.615, 8.204, 7.123], [3.452, 12.738, 2.212], [8.361, 10.969, 7.175], [14.263, 6.159, 0.726], [3.527, 13.4, 12.966], [8.295, 2.628, 6.223], [4.203, 2.346, 5.559], [4.897, 4.574, 12.419], [9.712, 13.301, 5.614], [11.1, 0.523, 8.637], [13.861, 0.967, 6.25], [4.722, 3.031, 1.365], [7.704, 11.441, 1.62], [8.939, 3.314, 2.107], [8.566, 7.135, 2.461], [12.01, 13.817, 14.58], [8.196, 9.248, 4.951], [14.799, 1.921, 9.497], [9.76, 11.568, 14.17], [10.749, 2.149, 12.589], [8.756, 7.437, 10.082]]}}, "structure_relaxed_by_dft": {"cubic_cell_side_angstrom": 15.023, "positions_angstrom": {"As": [[1.293, 13.7, 10.216], [7.062, 4.768, 10.968], [1.693, 0.452, 8.533], [5.847, 5.223, 15.012], [14.429, 1.282, 12.012], [12.689, 9.966, 11.408]], "Ge": [[6.555, 3.027, 4.096], [7.228, 9.016, 1.028], [8.521, 9.692, 11.749], [11.562, 9.689, 14.741], [4.982, 14.06, 9.621], [9.402, 0.562, 1.636], [7.784, 3.634, 14.915], [10.142, 2.591, 10.219], [2.245, 3.751, 2.291], [5.516, 11.338, 2.997], [6.052, 2.337, 7.87]], "Sb": [[13.442, 0.94, 3.436], [10.424, 11.003, 3.758], [11.853, 3.748, 6.574], [0.404, 7.54, 12.847], [13.187, 12.959, 5.829], [2.73, 10.385, 0.462], [8.295, 5.514, 6.802], [10.582, 9.175, 8.072], [1.007, 14.768, 0.896], [2.013, 10.521, 4.215], [4.478, 8.495, 12.275], [3.683, 5.438, 5.828]], "Te": [[6.482, 5.782, 4.421], [6.283, 8.033, 8.517], [1.105, 12.29, 13.74], [10.701, 4.858, 9.104], [11.205, 8.451, 2.014], [7.557, 2.107, 10.446], [4.891, 8.834, 2.29], [14.093, 12.508, 9.35], [5.456, 0.013, 0.79], [6.199, 10.401, 10.275], [14.129, 10.165, 0.001], [10.772, 6.123, 5.467], [1.626, 1.354, 3.274], [1.157, 4.084, 14.952], [8.842, 14.279, 9.875], [5.522, 5.016, 8.844], [11.92, 4.487, 1.226], [13.22, 3.902, 3.615], [12.2, 14.707, 11.763], [14.025, 5.58, 6.998], [1.987, 6.861, 9.215], [1.916, 9.252, 11.011], [1.914, 6.021, 3.625], [13.444, 12.965, 2.963], [6.629, 13.281, 11.507], [0.656, 8.294, 5.425], [7.313, 7.836, 13.706], [13.38, 3.769, 12.143], [5.052, 11.423, 5.609], [2.778, 7.449, 14.489], [12.292, 9.998, 5.694], [10.736, 11.194, 10.068], [7.17, 14.673, 2.964], [3.76, 1.336, 9.994], [1.05, 12.425, 6.081], [11.362, 8.048, 12.714], [14.573, 9.598, 2.964], [4.856, 10.921, 13.692], [4.387, 14.154, 5.697], [9.511, 4.844, 13.349], [7.228, 1.218, 13.961], [6.582, 14.436, 7.497], [0.091, 10.259, 7.92], [13.743, 1.317, 0.297], [10.587, 0.703, 4.158], [3.215, 12.156, 9.293], [2.5, 1.151, 13.952], [13.446, 8.256, 9.595], [0.978, 5.059, 11.537], [1.465, 4.359, 7.513], [3.601, 8.337, 7.332], [3.443, 12.805, 2.193], [8.455, 10.94, 7.239], [14.318, 6.019, 0.622], [3.523, 13.644, 13.085], [8.364, 2.723, 6.369], [4.236, 2.514, 5.696], [4.943, 4.589, 12.603], [9.876, 13.326, 5.661], [11.26, 0.745, 8.813], [14.001, 0.744, 6.211], [4.793, 3.35, 1.676], [7.765, 11.637, 1.548], [9.03, 3.233, 2.18], [8.665, 7.218, 2.416], [12.214, 13.98, 14.607], [8.352, 9.304, 4.931], [14.945, 2.082, 9.563], [10.137, 11.743, 14.165], [10.761, 2.294, 12.814], [8.751, 7.494, 10.206]]}}, "run_times": ["melt and quench on a learned NEP in LAMMPS, and an anneal on PET-MAD-S 1.6, 6 runs (100 atoms): 722 to 868 s each on 4 vCPUs (Intel Xeon).", "r²SCAN+rVV10 relaxation in VASP, 6 runs (100 atoms): 701 to 1,724 s each on 16 vCPUs (AMD EPYC, Intel Xeon).", "a step, with no result, 4 runs: 74 to 10,096 s each on 16 vCPUs (AMD EPYC, Intel Xeon).", "r²SCAN+rVV10 elastic constants in VASP, 6 runs (100 atoms): 786 to 1,957 s each on 16 vCPUs (AMD EPYC, Intel Xeon).", "HSE06 levels in VASP, 4 runs (100 atoms): 189 to 284 s each on 16 vCPUs (AMD EPYC, Intel Xeon).", "r²SCAN optical spectrum in VASP, 4 runs (100 atoms): 353 to 804 s each on 16 vCPUs (AMD EPYC, Intel Xeon)."]}